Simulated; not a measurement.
{"formula": "PtAg3", "space_group": "Pm-3m", "property": "electron–phonon coupling and superconductivity", "method": {"name": "Harmonic phonons and their coupling to the electrons by linear response in r²SCAN, without spin–orbit coupling, and then the isotropic Eliashberg equations, with an assumed μ* of 0.13, the conventional value (arXiv:cond-mat/9604124), which we take at the phonons' root mean square energy", "program": "dft", "known_error": "In our tests on 39 superconductors it gave 0.3 to 5.5 times the measured transition temperature, and typically 1.3 times, on 20 its λ was typically 1.5 times the value inferred from experiment, and a few metals that hardly superconduct, or don't, got transitions of up to 12 K."}, "notes": ["The mesh of phonons stands for a supercell 12 Å wide. The electrons' smearing of 0.4 eV, with which the phonons were calculated, can hide a weak charge-density wave. For the sums over the Fermi surface, the phonons and their coupling were interpolated onto a much denser mesh.", "Spin–orbit coupling is left out, which may matter with Pt.", "A transition temperature of zero means that none was found down to 0.1 K."], "caution": "Some of these results are doubtful; see the notes after them.", "structure": {"cell": {"a": 4.051}, "sites": [["Pt", "1a", 0, 0, 0], ["Ag", "3c", 0, 0.5, 0.5]], "relaxed_in": "r²SCAN", "starting_structure": "a calculated one from the Materials Project"}, "values": {"electron_phonon_coupling_lambda": 0.12, "lambda_by_the_element_that_moves": {"Pt": 0.03, "Ag": 0.09}, "three_lowest_branches_share_of_lambda_percent": 34, "most_strongly_coupled_share_of_the_zone_that_gives_half_of_lambda_percent": 42, "superconducting_temperature_K": 0.0, "superconducting_temperature_at_other_mu_star_K": {"0.10": 0, "0.16": 0}, "superconducting_temperature_anisotropic_K": 0.0, "sommerfeld_coefficient_with_phonon_enhancement_mJ_per_K2_per_mol_of_formula_units": 3.4, "states_of_both_spins_at_fermi_level_per_eV_per_atom": 0.32, "plasma_energy_eV": 7.1, "root_mean_square_fermi_speed_1e6_m_per_s": 1.01, "coupling_weighted_logarithmic_mean_phonon_energy_meV": 12, "coupling_weighted_root_mean_square_phonon_energy_meV": 14, "lambda_times_mean_square_phonon_energy_meV2": 25, "phonon_energy_below_which_half_of_lambda_lies_meV": 13, "highest_phonon_energy_meV": 23}, "ground_state": {"method": "r²SCAN", "program": "dft", "energy_above_hull_meV_per_atom": 27, "magnetic_order": "none"}, "notes_on_the_results": {"notes": ["The density of states is averaged over much less than 0.1 eV, and a mean over that range differs from it.", "With an eighth of the points on the mesh for the Fermi surface, λ comes out within 1%. The full mesh's density of states is within 3% of the converged one. The phonons' own mesh wasn't refined. The phonons were calculated directly at none of the wavevectors that would double the primitive cell, so an instability there could be missed."]}, "run_times": {"this_property": ["r²SCAN single point (4 atoms, 128 k-points): 4 s on 4 vCPUs (Intel Xeon).", "r²SCAN relaxation, 2 runs (4 atoms): 8 s (9×9×9 k-mesh, 4 steps) and 30 s (3,456 k-points, 3 steps) on 4 vCPUs (Intel Xeon).", "r²SCAN DFPT electron–phonon coupling with its ground state, Boltzmann resistivity and Eliashberg equations (4 atoms, 9×9×9 k-mesh, 3×3×3 q-mesh, 24×24×24 fine k- and q-mesh): 2.0 min on 16 vCPUs (AMD EPYC).", "Together these used 34 vCPU-minutes."]}}